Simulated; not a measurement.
{"formula": "TiSi2O6", "space_group": "Pbca", "property": "pair of antisites", "of": {"defect": "Si and Ti on each other's sites", "charge": 0}, "method": {"name": "r²SCAN supercell, relaxed in a fixed cell", "program": "dft", "known_error": "It wasn't checked against measurement; in our tests larger cells changed it by up to 0.52 eV, and may change it by more where the two atoms aren't neighbours or leave their sites."}, "notes": ["Two nearby atoms of unlike elements, from among Si and Ti, were exchanged in a supercell of 144 atoms that repeats every 9.7 Å, and all atoms were relaxed in the fixed cell.", "Only the neutral defect was calculated, though in a crystal with a gap a charged one may cost less.", "An element's sites are numbered in the order in which the structure lists them.", "The remaining notes are on the crystal's structure and ground state.", "In a wide-gap oxide of Ti, V, Nb, Ta, Mo or W, the gap in r²SCAN is typically 0 to 15% below the measured edge of absorption, by our tests."], "caution": "The crystal's structure or ground state is in some doubt; see the notes after the results.", "structure": {"cell": {"a": 4.831, "b": 18.908, "c": 11.119}, "sites": [["Ti", "8c", 0.0188, 0.1257, 0.0108], ["Si", "8c", 0.1526, 0.7401, 0.8309], ["Si", "8c", 0.2815, 0.5074, 0.6705], ["O", "8c", 0.1071, 0.5124, 0.7954], ["O", "8c", 0.1912, 0.6839, 0.3964], ["O", "8c", 0.2023, 0.5724, 0.5829], ["O", "8c", 0.1707, 0.2331, 0.7071], ["O", "8c", 0.2442, 0.6779, 0.9221], ["O", "8c", 0.2181, 0.0672, 0.1051]], "relaxed_in": "r²SCAN", "starting_structure": "a calculated one from the Materials Project"}, "values": {"energy_to_exchange_two_nearby_atoms_eV": 0.22}, "ground_state": {"method": "r²SCAN", "program": "dft", "energy_above_hull_meV_per_atom": 57, "magnetic_order": "none"}, "notes_on_the_results": {"notes": ["The cheapest pair is Si1–Ti (3.35 Å), whose exchange takes 0.22 eV.", "The mean distance to the atoms that were nearest to each site goes from 1.62 to 1.81 Å with Ti on Si1's site (4 O) and from 1.81 to 1.62 Å with Si on Ti's site (4 O).", "The crystal's gap in r²SCAN is 4.66 eV, and the swap leaves no level deep in it, and no free electrons or holes. Its empty levels lie down to about 0.1 eV under the conduction band.", "A learned potential (PET-OMat) gave DFT its first guesses, and found no other low minimum by pushing the atoms around this pair, leaving aside any in which it goes back. Also relaxed: Si1–Ti (3.20 Å), 0.03 eV higher; Si2–Ti (3.34 Å), 0.05 eV higher; Si2–Ti (3.33 Å), 0.06 eV higher.", "The remaining notes are on the crystal's structure and ground state.", "The crystal's relaxation moved far from the starting structure.", "Another structure of this formula, one from the Materials Project in space group C2/c, lies 33 meV per atom below the crystal."]}, "run_times": {"this_property": ["Choice of a supercell: 2 s on 16 vCPUs (AMD EPYC).", "The learned potential PET-OMat, relaxations of a supercell with an antisite pair (144 atoms, 4 defect positions): 6.5 min on 16 vCPUs (AMD EPYC).", "r²SCAN relaxation in a fixed cell, 6 runs (144 atoms, 4 k-points): from 43 s (8 steps) to 2.1 min (6 steps) on 16 vCPUs, summing to 8.4 min.", "r²SCAN single point, 15 runs: from 25 s (72 atoms, 16 k-points) to 1.7 min (144 atoms, 4 k-points, spin-polarised) on 16 vCPUs (Intel Xeon), summing to 19 min.", "r²SCAN single point (72 atoms, 8 k-points): 38 s on 4 vCPUs (Intel Xeon).", "Together these used 9.1 vCPU-hours.", "Its runs, timed or not, include those on the perfect crystal."]}}